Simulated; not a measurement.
{"series": "Monolayers of α-In₂Se₃'s type, with Se–Al–X–Al–Te from the bottom", "what_changes": "the element X", "about": "These values are gathered from the members' own records, and the series may have further members that aren't given here. A pair of members is compared in the methods that have both. The methods disagree on it if two put it in opposite orders, each by more than any stated margin, and it's otherwise too close to tell if one is within that margin. Signs are counted likewise. A percentage is null where the mean size is within the margin. Agreement between methods doesn't show that they're right.", "quantities": [{"quantity": "the size of the polarisation, in pC/m", "methods_and_checks": ["Plane-wave PAW DFT in VASP, for free-standing layers with static nuclei, each in its method's own structure. Any values in HSE06 or the RPA are instead single points on the r²SCAN+rVV10 structures. Each layer's type of structure is assumed, and it may never have been made in that form. The cell is hexagonal, with 5 atoms. In the polar form the planes are stacked as AbBcA from the bottom, so that the lower metal is fourfold and the upper one sixfold, and reversal swaps those. The polar shift is the middle anion's height over the metals' mean. A metal counts as sixfold if its second distance to that anion is under 1.38 times its first, unless both metals' are over 1.3 times and they have slid over 0.3 of the lattice constant from the stacking AbCaB. The barrier is the top of the path over the polar form, with that form's lattice held. Polarisations, energies and gaps weren't checked against measurements. r²SCAN+rVV10's polar displacements are 21% off those measured in bulk crystals."], "members": [{"member": "Al₂SeTe₂ (Se–Al–Te–Al–Te from the bottom)", "note": "In r²SCAN+rVV10, r²SCAN, PBEsol and LDA another form lies lower. Its two polarities differ, and r²SCAN+rVV10's barrier back is 78 meV. In r²SCAN+rVV10, r²SCAN, PBEsol and LDA its energies are single points with 18×18 k-points, which is finer than in most cases. In PBEsol, PBEsol with spin–orbit coupling and LDA a gap is under 0.15 eV, or closed. So small a gap is rough, since the k-mesh and the smearing can move it by a few hundredths of an eV or more. Its own record lists a doubt.", "r²SCAN+rVV10": 12.4, "r²SCAN": 12.28, "PBEsol": 10.92, "LDA": 11.12, "HSE06": 12.5}, {"member": "Al₂Se₂Te (Se–Al–Se–Al–Te from the bottom)", "note": "Its two polarities differ, and r²SCAN+rVV10's barrier back is 163 meV. In r²SCAN+rVV10, r²SCAN, PBEsol and LDA its energies are single points with 18×18 k-points, which is finer than in most cases. In PBEsol with spin–orbit coupling a gap is under 0.15 eV, or closed. So small a gap is rough, since the k-mesh and the smearing can move it by a few hundredths of an eV or more. Its own record lists a doubt.", "r²SCAN+rVV10": 13.98, "r²SCAN": 13.76, "PBEsol": 12.62, "LDA": 12.89, "HSE06": 14.03}], "agreement": {"margin": 0.1, "all methods": {"on_each_member's_sign": {"agree": 2, "disagree": 0}, "on_each_pair's_order": {"agree": 1, "disagree": 0}}, "r²SCAN against r²SCAN+rVV10": {"on_each_member's_sign": {"agree": 2, "disagree": 0}, "on_each_pair's_order": {"agree": 1, "disagree": 0}, "mean_difference": -0.17, "mean_absolute_difference_as_percent_of_the_mean_size": 1.3, "mean_absolute_difference_in_changes_between_members_as_percent_of_their_mean_size": 6.3}, "PBEsol against r²SCAN+rVV10": {"on_each_member's_sign": {"agree": 2, "disagree": 0}, "on_each_pair's_order": {"agree": 1, "disagree": 0}, "mean_difference": -1.42, "mean_absolute_difference_as_percent_of_the_mean_size": 10.8, "mean_absolute_difference_in_changes_between_members_as_percent_of_their_mean_size": 7.6}, "LDA against r²SCAN+rVV10": {"on_each_member's_sign": {"agree": 2, "disagree": 0}, "on_each_pair's_order": {"agree": 1, "disagree": 0}, "mean_difference": -1.19, "mean_absolute_difference_as_percent_of_the_mean_size": 9.0, "mean_absolute_difference_in_changes_between_members_as_percent_of_their_mean_size": 12.0}, "HSE06 against r²SCAN+rVV10": {"on_each_member's_sign": {"agree": 2, "disagree": 0}, "on_each_pair's_order": {"agree": 1, "disagree": 0}, "mean_difference": 0.075, "mean_absolute_difference_as_percent_of_the_mean_size": 0.6, "mean_absolute_difference_in_changes_between_members_as_percent_of_their_mean_size": 3.2}}}, {"quantity": "the barrier to uniform reversal with the lattice held, in meV per cell", "methods_and_checks": ["Plane-wave PAW DFT in VASP, for free-standing layers with static nuclei, each in its method's own structure. Any values in HSE06 or the RPA are instead single points on the r²SCAN+rVV10 structures. Each layer's type of structure is assumed, and it may never have been made in that form. The cell is hexagonal, with 5 atoms. In the polar form the planes are stacked as AbBcA from the bottom, so that the lower metal is fourfold and the upper one sixfold, and reversal swaps those. The polar shift is the middle anion's height over the metals' mean. A metal counts as sixfold if its second distance to that anion is under 1.38 times its first, unless both metals' are over 1.3 times and they have slid over 0.3 of the lattice constant from the stacking AbCaB. The barrier is the top of the path over the polar form, with that form's lattice held. Polarisations, energies and gaps weren't checked against measurements. r²SCAN+rVV10's polar displacements are 21% off those measured in bulk crystals."], "members": [{"member": "Al₂SeTe₂ (Se–Al–Te–Al–Te from the bottom)", "note": "In r²SCAN+rVV10, r²SCAN, PBEsol and LDA another form lies lower. Its two polarities differ, and r²SCAN+rVV10's barrier back is 78 meV. In r²SCAN+rVV10, r²SCAN, PBEsol and LDA its energies are single points with 18×18 k-points, which is finer than in most cases. In PBEsol, PBEsol with spin–orbit coupling and LDA a gap is under 0.15 eV, or closed. So small a gap is rough, since the k-mesh and the smearing can move it by a few hundredths of an eV or more. Its own record lists a doubt.", "r²SCAN+rVV10": 159.71, "r²SCAN": 173.64, "PBEsol": 116.84, "LDA": 118.36, "HSE06": 153.92}, {"member": "Al₂Se₂Te (Se–Al–Se–Al–Te from the bottom)", "note": "Its two polarities differ, and r²SCAN+rVV10's barrier back is 163 meV. In r²SCAN+rVV10, r²SCAN, PBEsol and LDA its energies are single points with 18×18 k-points, which is finer than in most cases. In PBEsol with spin–orbit coupling a gap is under 0.15 eV, or closed. So small a gap is rough, since the k-mesh and the smearing can move it by a few hundredths of an eV or more. Its own record lists a doubt.", "r²SCAN+rVV10": 247.84, "r²SCAN": 236.03, "PBEsol": 162.04, "LDA": 162.66, "HSE06": 243.6}], "agreement": {"margin": 0.5, "all methods": {"on_each_member's_sign": {"agree": 2, "disagree": 0}, "on_each_pair's_order": {"agree": 1, "disagree": 0}}, "r²SCAN against r²SCAN+rVV10": {"on_each_member's_sign": {"agree": 2, "disagree": 0}, "on_each_pair's_order": {"agree": 1, "disagree": 0}, "mean_difference": 1.06, "mean_absolute_difference_as_percent_of_the_mean_size": 6.3, "mean_absolute_difference_in_changes_between_members_as_percent_of_their_mean_size": 29.2}, "PBEsol against r²SCAN+rVV10": {"on_each_member's_sign": {"agree": 2, "disagree": 0}, "on_each_pair's_order": {"agree": 1, "disagree": 0}, "mean_difference": -64.3, "mean_absolute_difference_as_percent_of_the_mean_size": 31.6, "mean_absolute_difference_in_changes_between_members_as_percent_of_their_mean_size": 48.7}, "LDA against r²SCAN+rVV10": {"on_each_member's_sign": {"agree": 2, "disagree": 0}, "on_each_pair's_order": {"agree": 1, "disagree": 0}, "mean_difference": -63.3, "mean_absolute_difference_as_percent_of_the_mean_size": 31.0, "mean_absolute_difference_in_changes_between_members_as_percent_of_their_mean_size": 49.7}, "HSE06 against r²SCAN+rVV10": {"on_each_member's_sign": {"agree": 2, "disagree": 0}, "on_each_pair's_order": {"agree": 1, "disagree": 0}, "mean_difference": -5.02, "mean_absolute_difference_as_percent_of_the_mean_size": 2.5, "mean_absolute_difference_in_changes_between_members_as_percent_of_their_mean_size": 1.8}}}, {"quantity": "the energy with sixfold metals and the middle anion centred (AbCaB) over the polar form's, on that form's lattice, in meV per cell", "methods_and_checks": ["Plane-wave PAW DFT in VASP, for free-standing layers with static nuclei, each in its method's own structure. Any values in HSE06 or the RPA are instead single points on the r²SCAN+rVV10 structures. Each layer's type of structure is assumed, and it may never have been made in that form. The cell is hexagonal, with 5 atoms. In the polar form the planes are stacked as AbBcA from the bottom, so that the lower metal is fourfold and the upper one sixfold, and reversal swaps those. The polar shift is the middle anion's height over the metals' mean. A metal counts as sixfold if its second distance to that anion is under 1.38 times its first, unless both metals' are over 1.3 times and they have slid over 0.3 of the lattice constant from the stacking AbCaB. The barrier is the top of the path over the polar form, with that form's lattice held. Polarisations, energies and gaps weren't checked against measurements. r²SCAN+rVV10's polar displacements are 21% off those measured in bulk crystals."], "members": [{"member": "Al₂SeTe₂ (Se–Al–Te–Al–Te from the bottom)", "note": "In r²SCAN+rVV10, r²SCAN, PBEsol and LDA another form lies lower. Its two polarities differ, and r²SCAN+rVV10's barrier back is 78 meV. In r²SCAN+rVV10, r²SCAN, PBEsol and LDA its energies are single points with 18×18 k-points, which is finer than in most cases. In PBEsol, PBEsol with spin–orbit coupling and LDA a gap is under 0.15 eV, or closed. So small a gap is rough, since the k-mesh and the smearing can move it by a few hundredths of an eV or more. Its own record lists a doubt.", "r²SCAN+rVV10": 238.16, "r²SCAN": 284.8, "PBEsol": 65.78, "LDA": 61.79, "HSE06": 284.39}, {"member": "Al₂Se₂Te (Se–Al–Se–Al–Te from the bottom)", "note": "Its two polarities differ, and r²SCAN+rVV10's barrier back is 163 meV. In r²SCAN+rVV10, r²SCAN, PBEsol and LDA its energies are single points with 18×18 k-points, which is finer than in most cases. In PBEsol with spin–orbit coupling a gap is under 0.15 eV, or closed. So small a gap is rough, since the k-mesh and the smearing can move it by a few hundredths of an eV or more. Its own record lists a doubt.", "r²SCAN+rVV10": 477.51, "r²SCAN": 526.75, "PBEsol": 279.87, "LDA": 266.15, "HSE06": 493.48}], "agreement": {"margin": 0.5, "all methods": {"on_each_member's_sign": {"agree": 2, "disagree": 0}, "on_each_pair's_order": {"agree": 1, "disagree": 0}}, "r²SCAN against r²SCAN+rVV10": {"on_each_member's_sign": {"agree": 2, "disagree": 0}, "on_each_pair's_order": {"agree": 1, "disagree": 0}, "mean_difference": 47.9, "mean_absolute_difference_as_percent_of_the_mean_size": 13.4, "mean_absolute_difference_in_changes_between_members_as_percent_of_their_mean_size": 1.1}, "PBEsol against r²SCAN+rVV10": {"on_each_member's_sign": {"agree": 2, "disagree": 0}, "on_each_pair's_order": {"agree": 1, "disagree": 0}, "mean_difference": -185.0, "mean_absolute_difference_as_percent_of_the_mean_size": 51.7, "mean_absolute_difference_in_changes_between_members_as_percent_of_their_mean_size": 10.6}, "LDA against r²SCAN+rVV10": {"on_each_member's_sign": {"agree": 2, "disagree": 0}, "on_each_pair's_order": {"agree": 1, "disagree": 0}, "mean_difference": -194.0, "mean_absolute_difference_as_percent_of_the_mean_size": 54.2, "mean_absolute_difference_in_changes_between_members_as_percent_of_their_mean_size": 14.6}, "HSE06 against r²SCAN+rVV10": {"on_each_member's_sign": {"agree": 2, "disagree": 0}, "on_each_pair's_order": {"agree": 1, "disagree": 0}, "mean_difference": 31.1, "mean_absolute_difference_as_percent_of_the_mean_size": 8.7, "mean_absolute_difference_in_changes_between_members_as_percent_of_their_mean_size": 12.6}}}, {"quantity": "the polar shift, in Å", "methods_and_checks": ["Plane-wave PAW DFT in VASP, for free-standing layers with static nuclei, each in its method's own structure. Any values in HSE06 or the RPA are instead single points on the r²SCAN+rVV10 structures. Each layer's type of structure is assumed, and it may never have been made in that form. The cell is hexagonal, with 5 atoms. In the polar form the planes are stacked as AbBcA from the bottom, so that the lower metal is fourfold and the upper one sixfold, and reversal swaps those. The polar shift is the middle anion's height over the metals' mean. A metal counts as sixfold if its second distance to that anion is under 1.38 times its first, unless both metals' are over 1.3 times and they have slid over 0.3 of the lattice constant from the stacking AbCaB. The barrier is the top of the path over the polar form, with that form's lattice held. Polarisations, energies and gaps weren't checked against measurements. r²SCAN+rVV10's polar displacements are 21% off those measured in bulk crystals."], "members": [{"member": "Al₂SeTe₂ (Se–Al–Te–Al–Te from the bottom)", "note": "In r²SCAN+rVV10, r²SCAN, PBEsol and LDA another form lies lower. Its two polarities differ, and r²SCAN+rVV10's barrier back is 78 meV. In r²SCAN+rVV10, r²SCAN, PBEsol and LDA its energies are single points with 18×18 k-points, which is finer than in most cases. In PBEsol, PBEsol with spin–orbit coupling and LDA a gap is under 0.15 eV, or closed. So small a gap is rough, since the k-mesh and the smearing can move it by a few hundredths of an eV or more. Its own record lists a doubt.", "r²SCAN+rVV10": 0.408, "r²SCAN": 0.408, "PBEsol": 0.424, "LDA": 0.42}, {"member": "Al₂Se₂Te (Se–Al–Se–Al–Te from the bottom)", "note": "Its two polarities differ, and r²SCAN+rVV10's barrier back is 163 meV. In r²SCAN+rVV10, r²SCAN, PBEsol and LDA its energies are single points with 18×18 k-points, which is finer than in most cases. In PBEsol with spin–orbit coupling a gap is under 0.15 eV, or closed. So small a gap is rough, since the k-mesh and the smearing can move it by a few hundredths of an eV or more. Its own record lists a doubt.", "r²SCAN+rVV10": 0.383, "r²SCAN": 0.382, "PBEsol": 0.405, "LDA": 0.403}], "agreement": {"margin": 0.01, "all methods": {"on_each_member's_sign": {"agree": 2, "disagree": 0}, "on_each_pair's_order": {"agree": 1, "disagree": 0}}, "r²SCAN against r²SCAN+rVV10": {"on_each_member's_sign": {"agree": 2, "disagree": 0}, "on_each_pair's_order": {"agree": 1, "disagree": 0}, "mean_difference": -0.0005, "mean_absolute_difference_as_percent_of_the_mean_size": 0.1, "mean_absolute_difference_in_changes_between_members_as_percent_of_their_mean_size": 4.0}, "PBEsol against r²SCAN+rVV10": {"on_each_member's_sign": {"agree": 2, "disagree": 0}, "on_each_pair's_order": {"agree": 1, "disagree": 0}, "mean_difference": 0.019, "mean_absolute_difference_as_percent_of_the_mean_size": 4.8, "mean_absolute_difference_in_changes_between_members_as_percent_of_their_mean_size": 24.0}, "LDA against r²SCAN+rVV10": {"on_each_member's_sign": {"agree": 2, "disagree": 0}, "on_each_pair's_order": {"agree": 1, "disagree": 0}, "mean_difference": 0.016, "mean_absolute_difference_as_percent_of_the_mean_size": 4.0, "mean_absolute_difference_in_changes_between_members_as_percent_of_their_mean_size": 32.0}}}, {"quantity": "the gap, in eV", "methods_and_checks": ["Plane-wave PAW DFT in VASP, for free-standing layers with static nuclei, each in its method's own structure. Any values in HSE06 or the RPA are instead single points on the r²SCAN+rVV10 structures. Each layer's type of structure is assumed, and it may never have been made in that form. The cell is hexagonal, with 5 atoms. In the polar form the planes are stacked as AbBcA from the bottom, so that the lower metal is fourfold and the upper one sixfold, and reversal swaps those. The polar shift is the middle anion's height over the metals' mean. A metal counts as sixfold if its second distance to that anion is under 1.38 times its first, unless both metals' are over 1.3 times and they have slid over 0.3 of the lattice constant from the stacking AbCaB. The barrier is the top of the path over the polar form, with that form's lattice held. Polarisations, energies and gaps weren't checked against measurements. r²SCAN+rVV10's polar displacements are 21% off those measured in bulk crystals."], "members": [{"member": "Al₂SeTe₂ (Se–Al–Te–Al–Te from the bottom)", "note": "In r²SCAN+rVV10, r²SCAN, PBEsol and LDA another form lies lower. Its two polarities differ, and r²SCAN+rVV10's barrier back is 78 meV. In r²SCAN+rVV10, r²SCAN, PBEsol and LDA its energies are single points with 18×18 k-points, which is finer than in most cases. In PBEsol, PBEsol with spin–orbit coupling and LDA a gap is under 0.15 eV, or closed. So small a gap is rough, since the k-mesh and the smearing can move it by a few hundredths of an eV or more. Its own record lists a doubt.", "r²SCAN+rVV10": 0.543, "r²SCAN": 0.544, "PBEsol": 0.142, "PBEsol with spin–orbit coupling": 0.07, "LDA": 0.108, "HSE06": 0.758}, {"member": "Al₂Se₂Te (Se–Al–Se–Al–Te from the bottom)", "note": "Its two polarities differ, and r²SCAN+rVV10's barrier back is 163 meV. In r²SCAN+rVV10, r²SCAN, PBEsol and LDA its energies are single points with 18×18 k-points, which is finer than in most cases. In PBEsol with spin–orbit coupling a gap is under 0.15 eV, or closed. So small a gap is rough, since the k-mesh and the smearing can move it by a few hundredths of an eV or more. Its own record lists a doubt.", "r²SCAN+rVV10": 0.686, "r²SCAN": 0.711, "PBEsol": 0.227, "PBEsol with spin–orbit coupling": 0.0, "LDA": 0.19, "HSE06": 0.92}], "agreement": {"margin": 0.02, "all methods": {"on_each_member's_sign": {"agree": 1, "disagree": 0, "too_close_to_tell": 1}, "on_each_pair's_order": {"agree": 0, "disagree": 1}}, "r²SCAN against r²SCAN+rVV10": {"on_each_member's_sign": {"agree": 2, "disagree": 0}, "on_each_pair's_order": {"agree": 1, "disagree": 0}, "mean_difference": 0.013, "mean_absolute_difference_as_percent_of_the_mean_size": 2.1, "mean_absolute_difference_in_changes_between_members_as_percent_of_their_mean_size": 16.8}, "PBEsol against r²SCAN+rVV10": {"on_each_member's_sign": {"agree": 2, "disagree": 0}, "on_each_pair's_order": {"agree": 1, "disagree": 0}, "mean_difference": -0.43, "mean_absolute_difference_as_percent_of_the_mean_size": 70.0, "mean_absolute_difference_in_changes_between_members_as_percent_of_their_mean_size": 40.6}, "PBEsol with spin–orbit coupling against r²SCAN+rVV10": {"on_each_member's_sign": {"agree": 1, "disagree": 0, "too_close_to_tell": 1}, "on_each_pair's_order": {"agree": 0, "disagree": 1}, "mean_difference": -0.58, "mean_absolute_difference_as_percent_of_the_mean_size": 94.3, "mean_absolute_difference_in_changes_between_members_as_percent_of_their_mean_size": 149.0}, "LDA against r²SCAN+rVV10": {"on_each_member's_sign": {"agree": 2, "disagree": 0}, "on_each_pair's_order": {"agree": 1, "disagree": 0}, "mean_difference": -0.466, "mean_absolute_difference_as_percent_of_the_mean_size": 75.8, "mean_absolute_difference_in_changes_between_members_as_percent_of_their_mean_size": 42.7}, "HSE06 against r²SCAN+rVV10": {"on_each_member's_sign": {"agree": 2, "disagree": 0}, "on_each_pair's_order": {"agree": 1, "disagree": 0}, "mean_difference": 0.224, "mean_absolute_difference_as_percent_of_the_mean_size": 36.5, "mean_absolute_difference_in_changes_between_members_as_percent_of_their_mean_size": 13.3}}}]}